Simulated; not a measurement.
{"material": "Si/Si₀.₈₁₂₅Ge₀.₁₅₆₂₅Sn₀.₀₃₁₂₅ on Si(001)", "family": "junctions of silicon, germanium and tin", "design": {"substrate": "Si", "face": "001", "first": "Si", "second": "Si0.8125Ge0.15625Sn0.03125"}, "junction": "Si/Si₀.₈₁₂₅Ge₀.₁₅₆₂₅Sn₀.₀₃₁₂₅ on Si(001)", "substrate": "Si", "face": "001", "method": "VASP. Each layer is strained to the substrate's lattice and relaxed in r²SCAN+rVV10. Its band edges are HSE06's, plus the shift that spin–orbit coupling gives the valence edge in r²SCAN. A superlattice of the two, relaxed in r²SCAN, lines them up. An alloy's conduction edge is the centre of its lowest unfolded valley. Its valence edge comes from the centre of its cell's three top levels, split again by the standard three-band formula, with its parents' calculated splitting under this strain and the cell's own strength of spin–orbit coupling.", "check_against_measurements": {"summary": "Against 19 measured junctions on (001), the barrier for holes missed by 0.10 eV on average, which passed narrowly. Most were measured by only one laboratory each, 17 have pure silicon as one side, and only three differ in tin, by up to 10%. The four barriers for electrons all join silicon to alloys with at most 35% germanium, so those in germanium-rich or tin alloys are unchecked, as are junctions of germanium with its tin alloys, the (110) face and the gaps.", "properties": {"barrier for holes": {"bar": "met", "least_change_taken_as_resolved": "0.2 eV"}, "barrier for electrons": {"bar": "missed, with only four measured junctions against the six needed, though those were 0.05 eV off on average", "least_change_taken_as_resolved": "0.2 eV"}}}, "limits": "The atoms are at rest and the interfaces abrupt. Each layer is taken as coherent and uniform, whether or not it could be grown so. This method's gaps are mostly too small, by up to about 0.3 eV in cubic III–V compounds, 0.5 in cubic II–VI ones and 0.9 in ZnO, so it can close a narrow gap that is really open. Against the centre of the top levels in cells of 256 atoms, in r²SCAN without spin–orbit coupling, an alloy's valence edge was mostly within 0.04 eV, but up to 0.12 too low in alloys of very unlike anions, whose highest, partly localised level lay up to 0.18 above it. The small cell also mixes the valleys, so the conduction edge can lie 0.3 eV above the cell's lowest level, and is then uncertain by about 0.1.", "definition": "A barrier is the step in energy that a carrier meets in passing from the first layer into the second, as the mean of the superlattice's two interfaces. For electrons it is the second layer's conduction edge less the first's, and for holes the first layer's valence edge less the second's.", "barriers_eV": {"HSE06": {"electrons": 0.033, "holes": -0.266}, "HSE06 with spin–orbit coupling": {"electrons": 0.033, "holes": -0.297}}, "alignment_as_calculated": "of type II, with electrons in the first layer and holes in the second, whose edges lie 0.83 eV apart, though its smaller barrier is near enough to zero for the method's error to change the type", "first_layer": {"material": "Si", "cell": "four atoms", "unstrained_a_by_Vegards_law_A": 5.432, "mean_strain_in_plane_percent": 0.0, "strain_along_growth_axis_percent": 0.0, "mean_tensile_stress_in_plane_GPa": 0.0, "mean_bond_lengths_A": {"Si–Si": 2.352}, "band_gap_eV": {"HSE06": 1.138, "HSE06 with spin–orbit coupling": 1.123}, "HSE06_valleys_above_conduction_edge_eV": {"Δ": [-0.0, -0.0, 0.0], "X": [0.15, 0.15, 0.15], "L": [1.1, 1.1, 1.1, 1.1], "Γ": [2.18]}, "r2SCAN_splitting_of_top_two_valence_bands_eV": 0.0, "structure_before_relaxing": {"cell_A": [[3.841, 0.0, 0.0], [0.0, 3.841, 0.0], [0.0, 0.0, 5.432]], "symbols": ["Si", "Si", "Si", "Si"], "positions_A": [[0.0, 0.0, 0.679], [1.92, 0.0, 2.037], [1.92, 1.92, 3.395], [0.0, 1.92, 4.753]]}, "structure_after_relaxing": {"cell_A": [[3.841, 0.0, 0.0], [0.0, 3.841, 0.0], [0.0, 0.0, 5.432]], "symbols": ["Si", "Si", "Si", "Si"], "positions_A": [[0.0, 0.0, 0.679], [1.92, 0.0, 2.037], [1.92, 1.92, 3.395], [0.0, 1.92, 4.753]]}}, "second_layer": {"material": "Si0.8125Ge0.15625Sn0.03125", "cell": "one special quasirandom structure of 32 atoms", "unstrained_a_by_Vegards_law_A": 5.5, "mean_strain_in_plane_percent": -1.24, "strain_along_growth_axis_percent": 0.77, "mean_tensile_stress_in_plane_GPa": -2.1, "mean_bond_lengths_A": {"Ge–Ge": 2.418, "Ge–Sn": 2.546, "Si–Ge": 2.382, "Si–Si": 2.348, "Si–Sn": 2.509}, "band_gap_eV": {"HSE06": 0.905, "HSE06 with spin–orbit coupling": 0.858}, "HSE06_valleys_above_conduction_edge_eV": {"Δ": [0.0, 0.0, 0.16], "X": [0.1, 0.1, 0.23], "L": [0.93, 0.93, 0.93, 0.93], "Γ": [2.09]}, "splitting_of_top_two_valence_bands_from_its_parents_under_this_strain_eV": 0.065, "small_cells_own_highest_level_above_the_valence_edge_eV": 0.015, "structure_before_relaxing": {"cell_A": [[7.682, 0.0, 0.0], [0.0, 7.682, 0.0], [0.0, 0.0, 11.129]], "symbols": ["Si", "Si", "Si", "Si", "Si", "Si", "Si", "Ge", "Si", "Si", "Si", "Si", "Si", "Si", "Si", "Si", "Sn", "Si", "Si", "Ge", "Si", "Si", "Si", "Ge", "Si", "Si", "Si", "Si", "Si", "Ge", "Ge", "Si"], "positions_A": [[0.0, 0.0, 0.696], [1.92, 0.0, 2.087], [1.92, 1.92, 3.478], [0.0, 1.92, 4.869], [0.0, 0.0, 6.26], [1.92, 0.0, 7.651], [1.92, 1.92, 9.043], [0.0, 1.92, 10.434], [0.0, 3.841, 0.696], [1.92, 3.841, 2.087], [1.92, 5.762, 3.478], [0.0, 5.762, 4.869], [0.0, 3.841, 6.26], [1.92, 3.841, 7.651], [1.92, 5.762, 9.043], [0.0, 5.762, 10.434], [3.841, 0.0, 0.696], [5.762, 0.0, 2.087], [5.762, 1.92, 3.478], [3.841, 1.92, 4.869], [3.841, 0.0, 6.26], [5.762, 0.0, 7.651], [5.762, 1.92, 9.043], [3.841, 1.92, 10.434], [3.841, 3.841, 0.696], [5.762, 3.841, 2.087], [5.762, 5.762, 3.478], [3.841, 5.762, 4.869], [3.841, 3.841, 6.26], [5.762, 3.841, 7.651], [5.762, 5.762, 9.043], [3.841, 5.762, 10.434]]}, "structure_after_relaxing": {"cell_A": [[7.682, 0.0, 0.0], [0.0, 7.682, 0.0], [0.0, 0.0, 11.085]], "symbols": ["Si", "Si", "Si", "Si", "Si", "Si", "Si", "Ge", "Si", "Si", "Si", "Si", "Si", "Si", "Si", "Si", "Sn", "Si", "Si", "Ge", "Si", "Si", "Si", "Ge", "Si", "Si", "Si", "Si", "Si", "Ge", "Ge", "Si"], "positions_A": [[0.008, -0.025, 0.725], [1.803, -0.004, 2.191], [1.878, 1.94, 3.468], [0.007, 1.939, 4.867], [0.004, -0.0, 6.225], [1.916, -0.012, 7.615], [1.899, 1.935, 8.939], [0.004, 1.916, 10.4], [0.003, 3.863, 0.712], [1.916, 3.849, 2.083], [1.903, 5.745, 3.497], [0.004, 5.746, 4.871], [0.029, 3.844, 6.205], [1.898, 3.849, 7.59], [1.895, 5.742, 8.986], [0.028, 5.761, 10.423], [3.835, -0.015, 0.724], [5.88, -0.008, 2.186], [5.805, 1.943, 3.473], [3.835, 1.917, 4.839], [3.837, -0.023, 6.246], [5.766, 0.01, 7.595], [5.782, 1.913, 8.958], [3.838, 2.03, 10.292], [3.837, 3.861, 0.707], [5.766, 3.853, 2.079], [5.78, 5.742, 3.503], [3.837, 5.765, 4.848], [3.813, 3.864, 6.224], [5.784, 3.825, 7.566], [5.785, 5.767, 9.008], [3.812, 5.654, 10.318]]}}, "superlattice_before_relaxing": {"cell_A": [[7.682, 0.0, 0.0], [0.0, 7.682, 0.0], [0.0, 0.0, 32.924]], "symbols": ["Si", "Si", "Si", "Si", "Si", "Si", "Si", "Si", "Si", "Si", "Si", "Si", "Si", "Si", "Si", "Si", "Si", "Si", "Si", "Si", "Si", "Si", "Si", "Si", "Si", "Si", "Si", "Si", "Si", "Si", "Si", "Si", "Si", "Si", "Si", "Si", "Si", "Si", "Si", "Si", "Si", "Si", "Si", "Si", "Si", "Si", "Si", "Si", "Si", "Si", "Si", "Si", "Si", "Si", "Si", "Ge", "Si", "Si", "Si", "Si", "Si", "Si", "Si", "Si", "Sn", "Si", "Si", "Ge", "Si", "Si", "Si", "Ge", "Si", "Si", "Si", "Si", "Si", "Ge", "Ge", "Si", "Si", "Si", "Si", "Si", "Si", "Si", "Si", "Si", "Sn", "Si", "Si", "Ge", "Si", "Si", "Si", "Si"], "positions_A": [[0.0, 0.0, 0.679], [1.92, 0.0, 2.037], [1.92, 1.92, 3.395], [0.0, 1.92, 4.753], [0.0, 0.0, 6.111], [1.92, 0.0, 7.469], [1.92, 1.92, 8.827], [0.0, 1.92, 10.185], [0.0, 0.0, 11.543], [1.92, 0.0, 12.901], [1.92, 1.92, 14.259], [0.0, 1.92, 15.617], [0.0, 3.841, 0.679], [1.92, 3.841, 2.037], [1.92, 5.762, 3.395], [0.0, 5.762, 4.753], [0.0, 3.841, 6.111], [1.92, 3.841, 7.469], [1.92, 5.762, 8.827], [0.0, 5.762, 10.185], [0.0, 3.841, 11.543], [1.92, 3.841, 12.901], [1.92, 5.762, 14.259], [0.0, 5.762, 15.617], [3.841, 0.0, 0.679], [5.762, 0.0, 2.037], [5.762, 1.92, 3.395], [3.841, 1.92, 4.753], [3.841, 0.0, 6.111], [5.762, 0.0, 7.469], [5.762, 1.92, 8.827], [3.841, 1.92, 10.185], [3.841, 0.0, 11.543], [5.762, 0.0, 12.901], [5.762, 1.92, 14.259], [3.841, 1.92, 15.617], [3.841, 3.841, 0.679], [5.762, 3.841, 2.037], [5.762, 5.762, 3.395], [3.841, 5.762, 4.753], [3.841, 3.841, 6.111], [5.762, 3.841, 7.469], [5.762, 5.762, 8.827], [3.841, 5.762, 10.185], [3.841, 3.841, 11.543], [5.762, 3.841, 12.901], [5.762, 5.762, 14.259], [3.841, 5.762, 15.617], [0.008, 7.657, 17.021], [1.803, 7.678, 18.487], [1.878, 1.94, 19.764], [0.007, 1.939, 21.163], [0.004, 7.682, 22.521], [1.916, 7.67, 23.911], [1.899, 1.935, 25.235], [0.004, 1.916, 26.696], [0.003, 3.863, 17.008], [1.916, 3.849, 18.379], [1.903, 5.745, 19.793], [0.004, 5.746, 21.167], [0.029, 3.844, 22.501], [1.898, 3.849, 23.886], [1.895, 5.742, 25.282], [0.028, 5.761, 26.719], [3.835, 7.667, 17.02], [5.88, 7.674, 18.482], [5.805, 1.943, 19.769], [3.835, 1.917, 21.135], [3.837, 7.659, 22.542], [5.766, 0.01, 23.891], [5.782, 1.913, 25.254], [3.838, 2.03, 26.588], [3.837, 3.861, 17.003], [5.766, 3.853, 18.375], [5.78, 5.742, 19.799], [3.837, 5.765, 21.144], [3.813, 3.864, 22.52], [5.784, 3.825, 23.862], [5.785, 5.767, 25.304], [3.812, 5.654, 26.614], [0.008, 7.657, 28.106], [1.803, 7.678, 29.572], [1.878, 1.94, 30.85], [0.007, 1.939, 32.248], [0.003, 3.863, 28.093], [1.916, 3.849, 29.465], [1.903, 5.745, 30.879], [0.004, 5.746, 32.252], [3.835, 7.667, 28.106], [5.88, 7.674, 29.567], [5.805, 1.943, 30.854], [3.835, 1.917, 32.22], [3.837, 3.861, 28.088], [5.766, 3.853, 29.46], [5.78, 5.742, 30.884], [3.837, 5.765, 32.229]]}, "superlattice_after_relaxing": {"cell_A": [[7.682, 0.0, 0.0], [0.0, 7.682, 0.0], [0.0, 0.0, 32.924]], "symbols": ["Si", "Si", "Si", "Si", "Si", "Si", "Si", "Si", "Si", "Si", "Si", "Si", "Si", "Si", "Si", "Si", "Si", "Si", "Si", "Si", "Si", "Si", "Si", "Si", "Si", "Si", "Si", "Si", "Si", "Si", "Si", "Si", "Si", "Si", "Si", "Si", "Si", "Si", "Si", "Si", "Si", "Si", "Si", "Si", "Si", "Si", "Si", "Si", "Si", "Si", "Si", "Si", "Si", "Si", "Si", "Ge", "Si", "Si", "Si", "Si", "Si", "Si", "Si", "Si", "Sn", "Si", "Si", "Ge", "Si", "Si", "Si", "Ge", "Si", "Si", "Si", "Si", "Si", "Ge", "Ge", "Si", "Si", "Si", "Si", "Si", "Si", "Si", "Si", "Si", "Sn", "Si", "Si", "Ge", "Si", "Si", "Si", "Si"], "positions_A": [[-0.002, 0.002, 0.658], [1.917, -0.002, 2.025], [1.925, 1.916, 3.391], [0.0, 1.92, 4.747], [0.0, 0.002, 6.11], [1.925, 0.001, 7.462], [1.926, 1.915, 8.822], [0.0, 1.907, 10.167], [0.0, 0.0, 11.55], [1.919, 0.001, 12.917], [1.895, 1.945, 14.251], [-0.002, 1.925, 15.659], [-0.003, 3.842, 0.723], [1.93, 3.844, 2.049], [1.92, 5.767, 3.397], [0.001, 5.763, 4.757], [0.0, 3.839, 6.11], [1.922, 3.84, 7.468], [1.925, 5.767, 8.821], [0.0, 5.775, 10.167], [0.001, 3.841, 11.487], [1.888, 3.84, 12.867], [1.897, 5.738, 14.249], [-0.003, 5.756, 15.648], [3.842, -0.023, 0.674], [5.765, -0.003, 2.028], [5.757, 1.916, 3.393], [3.841, 1.917, 4.753], [3.841, 0.0, 6.107], [5.757, 0.001, 7.462], [5.756, 1.916, 8.822], [3.841, 1.919, 10.189], [3.841, 0.001, 11.554], [5.763, 0.001, 12.915], [5.787, 1.946, 14.248], [3.842, 2.041, 15.544], [3.843, 3.864, 0.682], [5.752, 3.845, 2.054], [5.762, 5.767, 3.401], [3.84, 5.766, 4.752], [3.841, 3.841, 6.107], [5.76, 3.84, 7.468], [5.757, 5.766, 8.821], [3.841, 5.763, 10.189], [3.84, 3.84, 11.547], [5.795, 3.84, 12.864], [5.785, 5.737, 14.244], [3.843, 5.642, 15.544], [-0.005, 7.675, 17.02], [1.804, 7.675, 18.476], [1.877, 1.934, 19.766], [0.011, 1.936, 21.172], [0.006, 7.68, 22.527], [1.917, 7.669, 23.915], [1.901, 1.934, 25.238], [0.005, 1.915, 26.697], [-0.001, 3.847, 17.022], [1.915, 3.846, 18.388], [1.902, 5.748, 19.793], [0.005, 5.747, 21.17], [0.031, 3.845, 22.507], [1.899, 3.851, 23.893], [1.897, 5.744, 25.287], [0.03, 5.764, 26.722], [3.847, 7.683, 17.012], [5.879, 7.678, 18.495], [5.805, 1.94, 19.788], [3.831, 1.915, 21.144], [3.836, 7.657, 22.547], [5.765, 0.01, 23.894], [5.781, 1.911, 25.258], [3.837, 2.025, 26.595], [3.842, 3.841, 17.019], [5.767, 3.844, 18.394], [5.78, 5.742, 19.805], [3.836, 5.766, 21.147], [3.811, 3.865, 22.523], [5.782, 3.827, 23.867], [5.783, 5.77, 25.31], [3.809, 5.659, 26.623], [0.012, 7.657, 28.111], [1.795, 7.679, 29.596], [1.871, 1.953, 30.863], [-0.004, 1.958, 32.26], [0.005, 3.864, 28.09], [1.914, 3.848, 29.463], [1.897, 5.733, 30.888], [-0.001, 5.727, 32.267], [3.83, 7.667, 28.125], [5.888, 7.673, 29.571], [5.811, 1.949, 30.845], [3.845, 1.923, 32.21], [3.836, 3.861, 28.088], [5.768, 3.854, 29.452], [5.786, 5.736, 30.882], [3.843, 5.759, 32.219]]}, "run_times": ["r²SCAN+rVV10 relaxation of a strained layer in VASP, 2 runs (4 to 32 atoms): 43 to 940 s each on 16 vCPUs (AMD EPYC, Intel Xeon).", "r²SCAN and HSE06 levels of a strained layer in VASP, 2 runs (4 to 32 atoms): 32 to 1,041 s each on 16 vCPUs (AMD EPYC, Intel Xeon).", "r²SCAN levels of a strained layer, without and with spin–orbit coupling, in VASP, 2 runs (4 to 32 atoms): 29 to 328 s each on 16 vCPUs (Intel Xeon).", "r²SCAN relaxation of the superlattice in VASP (96 atoms): 445 s on 60 vCPUs (AMD EPYC)."]}